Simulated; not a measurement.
{"formula": "GaAl3P4", "space_group": "P-43m", "property": "Seebeck coefficient against doping and temperature", "of": {"carriers": "holes"}, "method": {"name": "Boltzmann equation at a constant relaxation time, on HSE06's bands with spin–orbit coupling, as our own script fitted them to its levels and r²SCAN's", "program": "The DFT code and BoltzTraP2 26.3.1"}, "notes": ["BoltzTraP2 interpolated the bands from 152 k-points that symmetry leaves distinct, and misses further points near the edges by about 1 meV.", "Each mass is that of one parabolic band with as many holes and the same conductivity or Seebeck coefficient.", "While one sign of carrier conducts, the coefficient depends on how the relaxation time changes with energy, and not on its length. The second set of values has scattering in proportion to the density of states, which in doped crystals missed measurements by more, nearly always falling short, and sometimes had the wrong sign.", "Doping only moves the Fermi level in the static crystal's bands, which is crude at 10²¹ per cm³. Phonon drag and polarons are left out, and whether the crystal can be so doped or so heated isn't calculated.", "The remaining notes are on the crystal's structure and ground state.", "The gap in r²SCAN is typically 20 to 30% too narrow, by our tests."], "caution": "Some of these results are doubtful; see the notes after them.", "values": {"net_doping_per_cm3": [1e+18, 1e+19, 1e+20, 1e+21], "seebeck_coefficient_microvolt_per_K": {"300 K": [570, 374, 192, 58], "600 K": [669, 471, 277, 107], "900 K": [722, 524, 328, 146]}, "seebeck_coefficient_with_scattering_by_density_of_states_microvolt_per_K": {"300 K": [488, 296, 136, 40], "600 K": [607, 410, 223, 76], "900 K": [668, 470, 276, 107]}, "conductivity_over_relaxation_time_1e18_per_ohm_m_s": {"300 K": [0.045, 0.45, 4.5, 46], "600 K": [0.045, 0.45, 4.6, 46], "900 K": [0.045, 0.45, 4.5, 45]}, "fermi_level_below_the_valence_band_top_eV": {"300 K": [-0.1, -0.03, 0.04, 0.2], "600 K": [-0.26, -0.14, -0.01, 0.19], "900 K": [-0.44, -0.26, -0.08, 0.17]}, "conductivity_mass_in_electron_masses": {"300 K": [0.63, 0.63, 0.63, 0.61], "600 K": [0.62, 0.62, 0.62, 0.62], "900 K": [0.62, 0.62, 0.62, 0.63]}, "seebeck_mass_in_electron_masses": {"300 K": [1.8, 1.8, 1.9, 2.0], "600 K": [2.0, 2.0, 2.0, 2.0], "900 K": [2.0, 2.0, 2.0, 2.0]}, "highest_power_factor_over_relaxation_time_1e10_W_per_m_K2_s": {"300 K": 20, "600 K": 54, "900 K": 96}, "doping_at_that_power_factor_per_cm3": {"300 K": 3e+20, "600 K": 6e+20, "900 K": 1e+21}, "seebeck_coefficient_at_that_power_factor_microvolt_per_K": {"300 K": 116, "600 K": 137, "900 K": 146}, "gap_of_these_bands_eV": 2.28}, "structure": {"cell": {"a": 5.474}, "sites": [["Ga", "1a", 0, 0, 0], ["Al", "3c", 0, 0.5, 0.5], ["P", "4e", 0.2502, 0.2502, 0.2502]], "relaxed_in": "r²SCAN", "starting_structure": "an ordered model of a disordered alloy, made by putting other elements into a structure from the Materials Project or the Crystallography Open Database and relaxing it with the learned potential PET-OMat"}, "ground_state": {"method": "r²SCAN", "program": "dft", "energy_above_hull_meV_per_atom": 3, "magnetic_order": "none"}, "notes_on_the_results": {"notes": ["The bands are r²SCAN's, corrected by a fit to HSE06's own levels at 54 k-points. Near the edges the fit misses a point that is left out of it by about 1 meV, on average.", "The bands have a gap of 2.28 eV, against a gap of 1.92 eV in r²SCAN with spin–orbit coupling.", "Within 0.3 eV of their top, the valence bands have maxima at Γ (one valley, shared by 2 bands) and at Γ (one valley, 0.07 eV lower).", "The highest power factor is sought among the dopings of 10¹⁷ to 10²¹ per cm³ that give the coefficient the carriers' own sign, and leave the Fermi level within 0.5 eV of the gap. At 900 K it is still rising at one of those limits."], "on_the_method": {"known_error": "In our only tests with gaps over 1 eV in r²SCAN, on three oxides and TiCoSb, whose gaps reach 2.2 eV, it fell short of all 14 measured coefficients, typically by a third."}}, "run_times": {"this_property": ["r²SCAN+SOC single point with band energies, 4 runs (8 atoms, 54 k-points): from 8 s (bands at 7 k-points) to 16 s (bands at 19 k-points) on 4 vCPUs (AMD EPYC), summing to 43 s.", "r²SCAN+SOC single point with band energies, 2 runs (8 atoms, 54 k-points): 13 s (bands at 77 k-points) and 14 s (bands at 76 k-points) on 16 vCPUs (AMD EPYC).", "Gaussian-process model of a hybrid's correction to the bands, 3 runs: 1 to 2 s each on 4 vCPUs (AMD EPYC), summing to 4 s.", "HSE06+SOC single point with band energies, 2 runs (8 atoms, 32 k-points, light settings): 87 s (bands at 20 k-points) and 2.1 min (bands at 28 k-points) on 16 vCPUs (AMD EPYC).", "BoltzTraP2, band interpolation and Boltzmann transport (8 atoms, 28 bands, 152 irreducible k-points): 15 s on 4 vCPUs (AMD EPYC).", "BoltzTraP2, band interpolation and search for valleys (8 atoms, 28 bands, 152 irreducible k-points): 11 s on 4 vCPUs (AMD EPYC).", "Together these used 70 vCPU-minutes."]}}